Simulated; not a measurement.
{"formula": "Ba5In2Bi", "space_group": "I4/mcm", "property": "surface energy and work function", "of": {"face": "(1 1 2)", "terminations": ["2 Ba, with Ba at 0.74 Å beneath it as cut", "Ba, with 2 Ba at 0.34 Å beneath it as cut"]}, "method": {"name": "r²SCAN on a slab", "program": "dft", "known_error": "In our r²SCAN tests on four faces of Fe and Ni, work functions were 0.25 to 1.0 eV too low, and Fe's mean surface energy matched measurement; other magnets' are untested."}, "notes": ["The slab was started in the crystal's magnetic order, and no other was tried at the face.", "The surface stress is rough: in our test on one face of a metal, it went from 0.8 to 1.9 N/m with the mesh and the thickness.", "The slab's two sides differ, so its energy and stress are their means, and any pair of numbers is in the order of the terminations.", "The slab is bare and stoichiometric. A learned potential (PET-OMat) chose its cut and starting positions, from which r²SCAN relaxed it, with its middle held. A reconstruction may have been missed, and no other thickness was tried.", "The values leave out spin–orbit coupling."], "caution": "Some of these results are doubtful; see the notes after them.", "values": {"mean_surface_energy_J_per_m2": 0.42, "work_function_eV": [2.19, 2.27], "mean_tensile_surface_stress_averaged_over_directions_N_per_m": 0.5, "outer_atoms_move_out_from_slab_middle_A": [{"Ba": -0.39}, {"Ba": -0.15}]}, "structure": {"cell": {"a": 9.303, "c": 16.476}, "sites": [["Ba", "4c", 0, 0, 0], ["Ba", "16l", 0.1768, 0.6768, 0.1451], ["In", "8h", 0.3889, 0.8889, 0], ["Bi", "4a", 0, 0, 0.25]], "relaxed_in": "r²SCAN", "starting_structure": "a calculated one from the Alexandria database", "slab": {"atoms": 48, "thickness_A": 15.4, "surface_cell": {"a": 10.54, "b": 13.16, "gamma": 90.0}}}, "ground_state": {"method": "r²SCAN", "program": "dft", "energy_above_hull_meV_per_atom": 7, "magnetic_order": "ferromagnetic", "kind_of_order_is_decided_in_this_method": false}, "notes_on_the_results": {"notes": ["The cut breaks 8.7 Ba–Ba (3.96 to 4.65 Å), 7.2 Ba–In (3.64 to 3.76 Å) and 4.3 Ba–Bi (3.84 to 4.12 Å) bonds per nm², for the two new faces together.", "Another cut of this face, which the learned potential puts about as low or lower, wasn't calculated to the end or failed a check.", "The remaining notes are on the crystal's structure and ground state.", "The magnetic order is undecided, since the lowest states are too close to rank with confidence. DFT often gives a metal weak moments that the real one lacks, so this one's may not be real."]}, "run_times": {"this_property": ["The learned potential PET-OMat, first guess at the structure, which DFT may not use (16 atoms): 10 s on 4 vCPUs (AMD EPYC).", "The learned potential PET-OMat, screening and relaxations of candidate slabs, 3 runs (at most 96 atoms): from 60 s (1 face) to 6.5 min (14 faces) on 16 vCPUs (AMD EPYC), summing to 9.1 min.", "r²SCAN relaxation in a fixed cell, 6 runs (spin-polarised, cell with vacuum): from 1.8 min (32 atoms, 16 k-points, 5 steps) to 53 min (48 atoms, 12 k-points, 23 steps) on 16 vCPUs (Intel Xeon), summing to 1.7 h.", "r²SCAN single point, 10 runs (spin-polarised): from 1.9 min (32 atoms, 36 k-points, cell with vacuum) to 21 min (64 atoms, 24 k-points, cell with vacuum) on 16 vCPUs (Intel Xeon), summing to 90 min.", "Together these used 54 vCPU-hours.", "These runs were for 6 cuts of its faces together."]}}